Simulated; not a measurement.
{"material": "amorphous Al₅₈Hf₂₁Nb₂₁ oxide", "family": "amorphous high-κ oxides", "design": {"base": "Al", "second": "Nb", "second_percent": 21, "third": "Hf", "third_percent": 21, "fourth": null, "fourth_percent": 0, "nitrogen": 0}, "nominal_atomic_percent": {"Al": 20.6, "Hf": 7.46, "Nb": 7.46, "O": 64.48}, "method": "One cell of this glass, which learned potentials quenched from the melt and DFT then relaxed. One cell's values scatter about the glass's. Springs kept the hot anions from pairing. So fast a quench leaves more disorder than a real glass has, and the composition may really crystallise or unmix. VASP then calculated the cells in r²SCAN+rVV10 at one k-point, without spin. A cell counts as relaxed if no force is over 0.15 eV/Å. A learned potential proposes how the ions follow a strain or a field, and directions in which it slides are pinned. That can leave one cell's modulus a fifth too high. The moduli are Voigt's averages, an upper bound. Neighbours are counted within 1.32 times the cation's usual distance to its three nearest anions, and their means are over the cations. The mean bond length averages each kind of bond's median. The formation energy is from the elements' crystals and molecules, whose runs had their own cutoff and k-meshes, with no correction. The electrons' responses are plain r²SCAN's. The spectrum is of independent electrons on a finer mesh, with the empty bands raised by HSE06's shift. Tauc's line is fitted where α is 30,000 to 200,000 per cm, and no gap is given where it ends well below the cells' lowest transitions. The index is at 633 nm, from ε∞ in a finite field, with that spectrum's dispersion.", "check_against_measurements": {"summary": "Against measurements on dense films and bulk glasses of oxides and oxynitrides, this method's mean error, and its root-mean-square error in a change, were: density 1% low and 5% (45 cases); Young's modulus 18% low and 21% (29 cases); index 1% high and 3% (34 cases); dielectric constant κ 3% low and 37% (76 cases); Tauc gap 13% low and 23% (31 cases, and 1 with no value). Over amorphous materials of all sorts, they were 1% high and 2% for 50 bond lengths, and 1% high and 13% for 53 coordination numbers. No formation energy or thermal conductivity was compared.", "properties": {"density": {"bar": "met", "least_change_taken_as_resolved": "12%"}, "Young's modulus": {"bar": "missed, with an error in a change of 21% (23% among films), against a bar of 11% and 64% for predicting no change", "least_change_taken_as_resolved": "26%"}, "refractive index": {"bar": "missed, with an error in a change of 4.1% among films, against a bar of 3.5% and 19% for predicting no change", "least_change_taken_as_resolved": "7%"}, "dielectric constant κ": {"bar": "missed, with an error in a change of 37% (45% among films), against a bar of 15% and 90% for predicting no change", "least_change_taken_as_resolved": "57%"}, "Tauc gap": {"bar": "missed, with an error in a change of 23%, against a bar of 9% and 39% for predicting no change", "least_change_taken_as_resolved": "26%"}, "mean bond length": {"bar": "missed, with an error in a change of 2.7% among films, against a bar of 2% and 22% for predicting no change", "least_change_taken_as_resolved": "4%"}, "mean coordination number": {"bar": "missed, with an error in a change of 13% (15% among films), against a bar of 10% and 69% for predicting no change", "least_change_taken_as_resolved": "17%"}}}, "atoms_in_the_cell": {"Al": 21, "Hf": 8, "Nb": 7, "O": 65}, "density_g_per_cm3": 5.162, "youngs_modulus_gpa": 132.823, "mean_coordination": 5.25, "mean_bond_length_angstrom": 1.922, "formation_energy_ev_per_atom": -3.244, "static_dielectric_constant": 13.604, "refractive_index": 1.913, "tauc_gap_ev": 4.667, "bulk_modulus_gpa": 105.119, "shear_modulus_gpa": 51.505, "electronic_dielectric_constant": 3.554, "hse06_gap_between_levels_at_gamma_ev": 4.184, "failures": [], "structure_from_the_learned_potential": {"cubic_cell_side_angstrom": 10.584, "positions_angstrom": {"Al": [[6.706, 9.872, 7.926], [0.036, 1.609, 3.99], [1.837, 3.696, 5.31], [1.11, 9.286, 4.033], [4.523, 9.171, 5.95], [4.433, 3.585, 3.006], [3.453, 7.57, 3.936], [6.15, 5.898, 1.474], [2.818, 2.646, 7.823], [6.675, 1.863, 2.757], [6.826, 4.341, 3.862], [1.809, 3.417, 2.472], [2.547, 10.38, 9.764], [2.64, 0.848, 5.394], [7.714, 4.81, 9.745], [1.25, 5.203, 7.66], [0.717, 0.758, 1.266], [6.521, 9.413, 3.466], [5.577, 1.335, 5.306], [7.376, 4.765, 6.952], [0.502, 2.062, 9.047]], "Hf": [[4.014, 4.828, 10.463], [9.129, 2.677, 1.246], [1.593, 8.517, 6.988], [4.355, 7.827, 9.331], [3.832, 0.463, 2.072], [6.957, 10.034, 0.496], [0.246, 5.203, 10.468], [9.063, 7.653, 1.734]], "Nb": [[5.701, 2.292, 8.324], [9.013, 7.428, 8.883], [4.166, 5.854, 6.72], [8.691, 1.942, 6.647], [1.818, 8.122, 1.457], [8.853, 8.943, 6.108], [9.626, 5.512, 5.029]], "O": [[4.355, 1.919, 7.01], [8.551, 8.717, 10.353], [7.509, 1.317, 1.162], [6.553, 0.781, 9.065], [5.946, 9.029, 9.432], [4.889, 6.631, 0.512], [9.429, 6.959, 6.094], [7.056, 3.594, 8.47], [9.274, 1.411, 5.034], [2.05, 1.241, 8.81], [7.731, 8.759, 4.715], [5.532, 9.824, 1.91], [0.123, 8.73, 2.665], [1.274, 9.966, 0.395], [2.933, 9.951, 6.266], [9.122, 3.821, 10.197], [1.893, 2.184, 6.257], [7.875, 3.298, 2.813], [2.6, 9.45, 2.802], [9.819, 6.173, 3.379], [5.79, 2.965, 4.303], [2.745, 9.056, 8.608], [7.876, 9.281, 2.151], [7.439, 6.697, 2.244], [5.699, 10.287, 6.512], [0.03, 9.309, 5.575], [0.34, 7.059, 0.766], [2.87, 4.326, 6.911], [2.038, 8.04, 4.932], [3.302, 4.032, 1.584], [0.695, 4.95, 5.927], [1.28, 0.461, 4.33], [4.063, 0.907, 4.402], [7.807, 5.89, 8.281], [6.371, 4.61, 0.266], [6.65, 0.565, 3.977], [10.029, 1.199, 2.41], [4.612, 7.809, 7.091], [4.174, 3.147, 9.177], [6.747, 2.059, 6.558], [7.714, 8.307, 7.687], [2.959, 3.644, 3.963], [0.579, 3.263, 3.987], [9.875, 1.574, 7.955], [10.462, 5.989, 8.587], [8.202, 10.515, 6.998], [10.331, 8.546, 8.029], [3.169, 8.353, 0.272], [2.191, 6.687, 7.354], [3.964, 6.208, 4.94], [5.655, 4.776, 6.607], [0.36, 3.907, 1.472], [2.194, 5.481, 10.138], [10.445, 1.627, 0.009], [5.034, 2.118, 2.105], [3.883, 0.378, 0.13], [2.063, 1.664, 1.981], [4.916, 8.642, 4.275], [1.141, 3.65, 8.634], [2.7, 6.877, 2.506], [7.65, 5.264, 5.076], [5.538, 4.99, 2.863], [8.906, 3.852, 6.521], [8.78, 6.241, 10.549], [4.469, 5.914, 8.723]]}}, "structure_relaxed_by_dft": {"cubic_cell_side_angstrom": 10.583, "positions_angstrom": {"Al": [[6.709, 9.865, 7.931], [0.033, 1.605, 3.98], [1.84, 3.696, 5.314], [1.105, 9.274, 4.037], [4.527, 9.17, 5.96], [4.429, 3.584, 3.003], [3.44, 7.617, 3.908], [6.139, 5.907, 1.474], [2.835, 2.64, 7.815], [6.677, 1.863, 2.764], [6.82, 4.345, 3.862], [1.805, 3.42, 2.476], [2.57, 10.375, 9.779], [2.63, 0.835, 5.384], [7.722, 4.816, 9.754], [1.242, 5.201, 7.661], [0.711, 0.767, 1.269], [6.533, 9.417, 3.465], [5.566, 1.344, 5.317], [7.373, 4.764, 6.952], [0.519, 2.066, 9.053]], "Hf": [[4.009, 4.82, 10.455], [9.113, 2.674, 1.235], [1.588, 8.515, 6.986], [4.341, 7.816, 9.328], [3.832, 0.456, 2.085], [6.943, 10.032, 0.49], [0.248, 5.199, 10.472], [9.06, 7.658, 1.735]], "Nb": [[5.712, 2.291, 8.327], [9.018, 7.427, 8.883], [4.157, 5.858, 6.705], [8.697, 1.929, 6.644], [1.82, 8.099, 1.438], [8.854, 8.937, 6.107], [9.623, 5.507, 5.028]], "O": [[4.375, 1.934, 6.99], [8.543, 8.705, 10.344], [7.497, 1.32, 1.159], [6.578, 0.777, 9.067], [5.936, 9.025, 9.432], [4.877, 6.628, 0.501], [9.425, 6.96, 6.104], [7.058, 3.597, 8.473], [9.265, 1.419, 5.018], [2.07, 1.244, 8.821], [7.74, 8.77, 4.705], [5.537, 9.825, 1.92], [0.135, 8.721, 2.659], [1.295, 9.974, 0.423], [2.934, 9.949, 6.265], [9.125, 3.811, 10.179], [1.898, 2.172, 6.255], [7.874, 3.303, 2.814], [2.635, 9.393, 2.837], [9.807, 6.17, 3.373], [5.787, 2.966, 4.301], [2.738, 9.054, 8.61], [7.889, 9.293, 2.14], [7.419, 6.723, 2.239], [5.696, 10.291, 6.525], [0.026, 9.322, 5.575], [0.324, 7.083, 0.729], [2.866, 4.318, 6.899], [2.024, 8.029, 4.946], [3.298, 4.015, 1.575], [0.684, 4.932, 5.937], [1.276, 0.45, 4.316], [4.055, 0.906, 4.394], [7.808, 5.891, 8.285], [6.365, 4.615, 0.265], [6.645, 0.569, 3.986], [10.018, 1.203, 2.402], [4.607, 7.806, 7.097], [4.171, 3.14, 9.164], [6.75, 2.066, 6.564], [7.711, 8.302, 7.685], [2.96, 3.657, 3.965], [0.587, 3.254, 3.989], [9.927, 1.585, 7.921], [10.458, 5.979, 8.593], [8.207, 10.517, 7.014], [10.332, 8.542, 8.029], [3.196, 8.402, 0.287], [2.187, 6.682, 7.362], [3.949, 6.246, 4.934], [5.654, 4.786, 6.605], [0.36, 3.906, 1.475], [2.197, 5.523, 10.159], [10.445, 1.624, 0.005], [5.032, 2.109, 2.109], [3.906, 0.396, 0.132], [2.062, 1.657, 1.997], [4.931, 8.651, 4.287], [1.158, 3.66, 8.659], [2.666, 6.852, 2.511], [7.649, 5.263, 5.076], [5.532, 4.989, 2.855], [8.901, 3.848, 6.528], [8.782, 6.222, 10.56], [4.451, 5.902, 8.718]]}}, "run_times": ["melt and quench on the learned potential PET-MAD-S 1.6 (with VASP's single points, to correct its pressure), 6 runs (98 to 101 atoms): 7,113 to 9,075 s each on 4 vCPUs (AMD EPYC).", "r²SCAN+rVV10 relaxation in VASP, 6 runs (98 to 101 atoms): 276 to 491 s each on 16 vCPUs (AMD EPYC).", "r²SCAN response to a field in VASP, 4 runs (99 to 101 atoms): 749 to 2,334 s each on 16 vCPUs (AMD EPYC, Intel Xeon).", "r²SCAN+rVV10 force constants in VASP, 4 runs (99 to 101 atoms): 517 to 955 s each on 16 vCPUs (AMD EPYC).", "r²SCAN+rVV10 elastic constants in VASP, 6 runs (98 to 101 atoms): 700 to 1,748 s each on 16 vCPUs (AMD EPYC, Intel Xeon).", "HSE06 levels in VASP, 4 runs (99 to 101 atoms): 180 to 230 s each on 16 vCPUs (AMD EPYC).", "r²SCAN optical spectrum in VASP, 4 runs (99 to 101 atoms): 429 to 839 s each on 16 vCPUs (AMD EPYC, Intel Xeon)."]}